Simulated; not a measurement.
{"formula": "CdS", "space_group": "R3m", "property": "band gap under pressure", "method": {"name": "r²SCAN+rVV10, from cells of slightly less and more volume with the shape and atoms relaxed, at 0 K", "program": "dft", "known_error": "In our tests of r²SCAN on nine mostly stiff crystals without moments, the gap's dE/d ln V was on average 1.0 eV from the measured one and its dE/dP 7 meV per GPa, though a soft crystal's error per GPa can be many times that."}, "notes": ["The remaining notes are on the crystal's structure and ground state.", "The gap in r²SCAN+rVV10 is typically 20 to 30% too narrow, by our tests."], "values": {"gap_slope_with_pressure_meV_per_GPa": 36.4, "gap_slope_with_log_volume_eV": -2.3, "least_direct_gap_slope_with_log_volume_eV": -2.3, "hydrostatic_bulk_modulus_GPa": 63.1}, "measured": ["Measured on CdS (P63mc): bulk modulus 61.5 GPa.", "Measured on CdS (wurtzite, P63mc): bulk modulus 62.7 GPa.", "Measured on CdS (hexagonal, P63mc): bulk modulus 59 GPa (polycrystal, 293 K).", "Measured on CdS (wurtzite, P63mc): pressure slope of the gap 45 meV/GPa (direct gap).", "Measured on CdS (P63mc): pressure slope of the gap 45 meV/GPa.", "Measured on CdS (P63mc): pressure slope of the gap 45 meV/GPa (direct)."], "structure": {"cell": {"a": 4.14, "c": 40.48}, "sites": [["Cd", "3a", 0, 0, 0], ["Cd", "3a", 0, 0, 0.1667], ["Cd", "3a", 0, 0, 0.4167], ["Cd", "3a", 0, 0, 0.5833], ["S", "3a", 0, 0, 0.0626], ["S", "3a", 0, 0, 0.2293], ["S", "3a", 0, 0, 0.4794], ["S", "3a", 0, 0, 0.646]], "relaxed_in": "r²SCAN+rVV10", "starting_structure": "a calculated one from the Alexandria database"}, "ground_state": {"method": "r²SCAN+rVV10", "program": "dft", "energy_above_hull_meV_per_atom": 0, "band_gap_eV": 1.56, "magnetic_order": "none"}, "notes_on_the_results": {"notes": ["With 2% less and more volume (steps of 0.02 in ln V), and the shape and atoms relaxed, the pressure changes by +1.32 and −1.21 GPa, which is a bulk modulus of 63.1 GPa. Each 1% of volume changes a by 0.34% and c by 0.32%.", "The r²SCAN+rVV10 gap changes by +46 meV when squeezed and by −46 meV when stretched, so dE/d ln V is −2.30 eV and dE/dP is 36.4 meV per GPa.", "The gap stays direct, so the least direct gap has nearly the same slope."]}, "run_times": {"this_property": ["r²SCAN+rVV10 relaxation in a fixed cell, 5 runs (8 atoms, 196 k-points): from 6 s (1 step) to 11 s (4 steps) on 16 vCPUs (AMD EPYC), summing to 41 s.", "r²SCAN+rVV10 single point with band energies, 3 runs (8 atoms, 64 k-points, bands at 22 k-points): 10 to 11 s each on 4 vCPUs (AMD EPYC), summing to 31 s.", "Together these used 13 vCPU-minutes."]}}